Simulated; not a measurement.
{"formula": "VCoRuRh", "space_group": "Pmmm", "property": "optical response and colour of a metal", "method": {"name": "r²SCAN", "program": "dft", "known_error": "In our tests on 21 metals, its reflectance near 633 nm missed the measured one by 4 percentage points in the median, but by 19 to 28 in copper, TiN and AuAl₂, and in an earlier test by 38 in VN."}, "notes": ["The spectrum is that of independent particles, without local fields or spin–orbit coupling. The free electrons' damping isn't calculated, but taken as 0.1 eV. The transitions between bands are smeared by 0.1 eV, and their lifetimes, which would smooth peaks and dips, are left out.", "A reflectance is a flat surface's at normal incidence, and the colour is that of its mirror reflection in daylight. They and ε are means over polarisations. The film is free-standing and has that mean ε, and the sunlight is AM1.5G. The sphere is far smaller than the wavelength, and a value for a range is a mean over photon energy.", "These are the figures of the magnetic order that is given, and can change much with that order. The plasma energy and colour can be far off if the moments are false.", "The lowest plasmon is taken as the first energy at which ε₁ rises through zero with an ε₂ under 2, or under 5 if that zero is sharp. The strongest peak of energy loss can lie far higher. Over 8 eV ε₁ often grazes zero, so the plasmon can be many eV wide, and another zero could have counted. Its energy hasn't been tested against measurement.", "The remaining notes are on the crystal's structure and ground state.", "r²SCAN puts the magnetic metals Cr, Fe and Co too low in energy beside many of their compounds, so one that has been made can seem unstable, most of all where that element is among its competing phases.", "r²SCAN can give a metal moments that are too large, or that the real one lacks, and can choose the wrong order."], "values": {"unscreened_plasma_energy_of_free_electrons_eV": 4.84, "least_unscreened_plasma_energy_over_polarisations_eV": 3.77, "polarisation_of_plasmon_and_onset": "along c", "lowest_plasmon_eV": 9.64, "interband_onset_eV": null, "reflectance_percent": {"450 nm": 70, "550 nm": 71, "633 nm": 71, "650 nm": 71}, "permittivity_at_633_nm": {"ε1": -11, "ε2": 52}, "interband_ε2": {"0.5 eV": 91, "0.75 eV": 79, "1 eV": 69, "1.25 eV": 69, "1.5 eV": 62, "2 eV": 50, "3 eV": 26, "5 eV": 7.8}, "plasmonic_quality_−ε1/ε2_at_633_nm": 0.21, "colour_CIELAB": {"L*": 88, "a*": 0, "b*": 0, "C*": 1}, "sunlight_absorbed_by_an_opaque_piece_percent": 29, "daylight_through_a_10_nm_film_percent": 7, "width_of_hyperbolic_range_eV": 0.0, "absorption_of_a_small_sphere_in_water_um2_per_um3": {"400 to 700 nm": 6.6, "700 to 1350 nm": 2.2}, "mean_interband_ε2_from_800_to_2500_nm": 72}, "structure": {"cell": {"a": 3.545, "b": 3.793, "c": 3.779}, "sites": [["V", "1a", 0, 0, 0], ["Co", "1g", 0, 0.5, 0.5], ["Ru", "1f", 0.5, 0.5, 0], ["Rh", "1d", 0.5, 0, 0.5]], "relaxed_in": "r²SCAN", "starting_structure": "a calculated one from the Alexandria database"}, "ground_state": {"method": "r²SCAN", "program": "dft", "energy_above_hull_meV_per_atom": 81, "magnetic_order": "antiferromagnetic"}, "notes_on_the_results": {"notes": ["The free electrons' plasma energy is 4.84 eV (5.0 along a, 3.8 along b and 5.6 along c). The plasmon is given for light polarised along c, where the crystal conducts best. That polarisation's ε₁ first rises through zero at 1.13 eV, but with an ε₂ of 53 that is too damped to count as a plasmon. The lowest zero that is sharp, or has little loss, is the plasmon at 9.64 eV.", "For light polarised along c, the ε₂ of the transitions between bands is already over 1 at 0.3 eV, the lowest energy that is looked at, so no onset is given. A clear window, in which it stays under 1 just above the plasmon, is looked for only where the plasmon lies under 5 eV.", "At 633 nm, depending on the polarisation, it reflects 71% along a, 73% along b and 70% along c, a contrast of 3 points.", "The absorption of a small sphere of it in water has no strong, clear peak between 0.5 and 5 eV, but rises to 52 μm² per μm³ by 5 eV. The sphere's plasmon needs ε₁ near −3.5 and a small ε₂.", "From 1.23 eV to 1.83 eV, ε₁ is negative for one polarisation and positive for another, and that is the widest of several such stretches. But to count as hyperbolic it has to be larger in size than ε₂ in both, and no such range is 0.05 eV wide. Within that stretch it comes nearest at 1.50 eV, where ε is −7.5 + 59i along a, 0.83 + 74i along b and 7.0 + 54i along c."]}, "run_times": {"this_property": ["r²SCAN single point with independent-particle optics (8 atoms, 2,028 k-points, 1,014-point k-mesh for the optics, 139 bands, k·p interpolation between the k-points, spin-polarised): 2.4 min on 16 vCPUs (AMD EPYC)."]}}